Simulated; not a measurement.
{"formula": "NaPO3", "space_group": "P-1", "property": "doping limits", "method": {"name": "r²SCAN supercells of the charged native defects, at one k-point, corrected for their size, and set against HSE06's band edges", "program": "VASP 6.6.1, with our DFT code for the band edges and the permittivity, and pydefect 0.10.1 for the correction", "known_error": "Where two crystals' limits differed by 0.75 eV or more, the one with the lower value had reached the higher measured carrier density in 26 of 26 p-type pairs, mostly against three oxides, and 36 of 47 n-type ones, and in wide gaps the limits can be too hopeful by 0.7 eV or more."}, "notes": ["The limits are from vacancies of Na, P and O; interstitial Na, P and O; the antisites O on Na, O on P, Na on O, P on O and P on Na. Of the sites of O, only three were calculated. Net charges are in brackets, with any spin. With its electrons paired, each is taken at its usual charges, or, if it has none, at growing charges of both signs, up to one that is too great for it, and beyond 4 only as far as its ions' full charges lead. Unpaired electrons are tried where one of those states has a level for them. A listed state needn't be the defect's stable one anywhere in the gap, and at a high charge may include carriers that the host traps beside it. The supercell has 90 atoms, and its images lie 10.0 Å apart. There, at one mean-value k-point, away from Γ, VASP relaxed 151 defect structures with PBEsol, and then, with r²SCAN, each defect's best at each charge that it held. A relaxation stops, often at its first step in the second functional, once it is predicted to gain under 4 meV more in the first or 8 meV in the second, and that gain is counted. One that runs out of steps may have up to 50 meV left. The size correction (after Kumagai and Oba) uses a static permittivity of 4.6 to 5.8 by axis.", "A limit is the Fermi level at which the first of these native defects costs nothing, and says nothing of whether a dopant dissolves or is shallow.", "The remaining notes are on the crystal's structure and ground state.", "The gap in r²SCAN is typically 20 to 30% too narrow, by our tests."], "caution": "Some of these results are doubtful; see the notes after them.", "values": {"host_band_gap_eV": 7.2, "p_type_limit_above_valence_band_eV": 0.96, "n_type_limit_below_conduction_band_eV": 1.96, "growth_for_these_limits": "the best for each doping", "are_only_lower_bounds": true}, "structure": {"cell": {"a": 7.017, "b": 7.066, "c": 7.832, "alpha": 93.61, "beta": 103.12, "gamma": 90.01}, "sites": [["Na", "2i", 0.0551, 0.2516, 0.2799], ["Na", "2i", 0.256, 0.4769, 0.0148], ["Na", "2i", 0.4215, 0.7434, 0.7017], ["P", "2i", 0.0405, 0.7369, 0.3187], ["P", "2i", 0.2806, 0.9461, 0.1162], ["P", "2i", 0.3792, 0.2644, 0.6784], ["O", "2i", 0.0431, 0.5623, 0.2016], ["O", "2i", 0.1271, 0.7334, 0.5099], ["O", "2i", 0.132, 0.9133, 0.2424], ["O", "2i", 0.1772, 0.1839, 0.7105], ["O", "2i", 0.2424, 0.8062, 0.962], ["O", "2i", 0.2755, 0.1541, 0.0956], ["O", "2i", 0.3658, 0.2694, 0.4873], ["O", "2i", 0.4415, 0.4381, 0.7968], ["O", "2i", 0.4893, 0.9124, 0.247]], "relaxed_in": "r²SCAN", "starting_structure": "a calculated one from the Materials Project"}, "ground_state": {"method": "r²SCAN", "program": "our DFT code", "energy_above_hull_meV_per_atom": 0, "magnetic_order": "none"}, "notes_on_the_results": {"notes": ["Aligned by the mean electrostatic potential, HSE06's valence-band top lies 0.85 eV below r²SCAN's, and its conduction-band bottom 0.33 eV above r²SCAN's, whose gap is 6.02 eV with the supercell's settings. The chemical potentials are bounded by the crystal's competing phases, calculated in our DFT code with r²SCAN at 0 K, and by O₂ at 1000 K and 1 bar, with free energies from CODATA and the NIST-JANAF tables. Any lower form of its own formula is ignored.", "p-type limit: 0.96 eV, counted from the valence-band top into the gap. With the Fermi level there, interstitial Na (+) and the O vacancy (2+) cost nothing. This is in the growth that favours p-type doping most, with chemical potentials, counted from the elements at 0 K, of −3.96 eV for Na, −4.78 eV for P and −1.10 eV for O, in equilibrium with O₂ gas at 1000 K and 1 bar.", "In that growth, with the Fermi level at the valence-band top, the formation energies, in the order in which the donors would pin it, are −0.96 eV for interstitial Na (+), −1.93 eV for the O vacancy (2+), −1.51 eV for Na on O (3+), −1.39 eV for P on Na (4+), −0.20 eV for P on Na (3+, spin 1/2), 2.43 eV for P on O (5+), 2.00 eV for P on O (4+, spin 1/2), 3.00 eV for interstitial P (5+), 1.26 eV for Na on O (2+, spin 1/2), 2.87 eV for P on O (3+), 2.47 eV for Na on O (+), 8.13 eV for O on P (3+), 5.74 eV for P on O (2+, spin 1/2), 3.52 eV for O on Na (+), 7.47 eV for O on P (2+, spin 1/2), 6.72 eV for P on O (+) and 7.48 eV for O on P (+). Where a defect costs more at a greater charge, by these energies it never takes that charge with the Fermi level in the gap. Interstitial Na (+) has 6 O at 2.15 to 2.61 Å.", "n-type limit: 1.96 eV, counted from the conduction-band bottom into the gap. With the Fermi level there, the Na vacancy (−) costs nothing. This is in the growth that favours n-type doping most, with chemical potentials, counted from the elements at 0 K, of −2.07 eV for Na, 0.00 eV for P and −3.32 eV for O, in equilibrium with elemental P and solid Na₅P₃O₁₀ from the Materials Project.", "In that growth, with the Fermi level at the conduction-band bottom, the formation energies, in the order in which the acceptors would pin it, are −1.96 eV for the Na vacancy (−), −2.66 eV for interstitial O (2−), −3.67 eV for O on Na (3−), −0.68 eV for P on O (−), −0.72 eV for O on Na (2−, spin 1/2), −1.02 eV for Na on O (3−), −0.10 eV for Na on O (2−, spin 1/2), 1.91 eV for O on P (4−, spin 1/2), 1.43 eV for Na on O (−), 4.33 eV for O on P (3−), 1.64 eV for interstitial O (−, spin 1/2), 6.54 eV for O on P (2−, spin 1/2), 3.44 eV for O on Na (−) and 10.67 eV for O on P (−). For the P vacancy (5−), a lower form of O on Na (3−), O on P (5−) and O on P (7−) there is only a rough estimate from PBEsol, by which each would pin the Fermi level later. Around the Na vacancy (−), its 6 nearest O (at first 2.30 to 2.49 Å away) move by up to 0.3 Å outwards.", "HSE06 often falls short in a gap this wide. DD-RSH-CAM, a hybrid whose exact exchange follows the crystal's screening in r²SCAN, puts the band edges 10.4 eV apart, by our DFT code and without spin–orbit coupling. In oxides that is often 0.5 eV or more too wide. With its edges in place of HSE06's, the same defects would give a p-type limit of 3.24 eV and an n-type limit of 2.92 eV. That can't be trusted across so large a difference, but the limits from HSE06 are probably too hopeful.", "The O vacancy (+), interstitial P (4+), O on Na (3+), O on Na (2+), P on O (7+) and P on O (6+) are left out, since each doesn't hold that charge here, and takes electrons from the valence band or from distant atoms. P on O (3−) and P on O (2−) are left out, since each doesn't hold that charge here, and gives electrons to the conduction band or to distant atoms. Whether a defect holds a charge was tested only in PBEsol or r²SCAN, so a state that is left out might be held with the Fermi level between r²SCAN's band edge and HSE06's. One of the runs for each of O on P (+), O on Na (3−) and O on P (5−) gave no usable energy, so a cheaper form may have been missed.", "A self-trapped hole in the perfect crystal, which isn't counted here, costs nothing with the Fermi level 1.30 eV above the valence-band top, so by this method it pins the Fermi level there first."]}, "run_times": {"this_property": ["Our DFT code, r²SCAN single point (30 atoms, 24 k-points): 26 s on 4 vCPUs (Intel Xeon Platinum 8259CL).", "Our DFT code, HSE06 single point with band energies (30 atoms, 18 k-points, bands at 1 k-point): 1.8 min on 16 vCPUs (AMD EPYC).", "Our DFT code, r²SCAN single point with band energies (30 atoms, 48 k-points, bands at 4 k-points): 10 s on 16 vCPUs (AMD EPYC).", "Our DFT code, r²SCAN DFPT Γ-point phonons, permittivity and Born charges with their ground state (30 atoms, 24 k-points, further k-points of its own for the field's response): 53 s on 16 vCPUs (AMD EPYC).", "pydefect, finite-size charge corrections, 180 runs: 2 to 4 s each on 4 vCPUs, summing to 8.7 min.", "Our DFT code, r²SCAN DFPT permittivity and Born charges with their ground state (30 atoms, 24 k-points, further k-points of its own for the field's response): 19 s on 16 vCPUs (AMD EPYC).", "Our DFT code, RPA@r²SCAN dielectric matrix at one q-point with its ground state (30 atoms, 2 k-points, 1,574 empty bands, 150 eV screening cutoff): 51 s on 16 vCPUs (AMD EPYC).", "Our DFT code, DD-RSH-CAM single point (30 atoms, 18 k-points): 85 s on 16 vCPUs (AMD EPYC).", "Our DFT code, DD-RSH-CAM's screened stand-in single point with band energies (30 atoms, 18 k-points, bands at 1 k-point): 1.7 min on 16 vCPUs (AMD EPYC).", "Its runs, timed or not, include those on the perfect crystal, and any on an element, but not those behind its hull of competing phases."]}}